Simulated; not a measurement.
{"formula": "GaAl2N3", "space_group": "Cc", "property": "a calculation that gave no result", "of": {"calculation": "band gap's change with temperature"}, "method": {"name": "the non-adiabatic theory of Allen, Heine and Cardona, with r²SCAN's electrons and harmonic phonons from displaced atoms in a supercell", "program": "VASP 6.6.1, and our DFT code for the ground state and the response to a field"}, "notes": ["The remaining notes are on the crystal's structure and ground state.", "The gap in r²SCAN is typically 20 to 30% too narrow, by our tests."], "structure": {"cell": {"a": 5.403, "b": 9.359, "c": 5.404, "beta": 109.48}, "sites": [["Ga", "4a", 0, 0.0844, 0], ["Al", "4a", 0, 0.2512, 0.4998], ["Al", "4a", 0.4993, 0.0831, 0.4998], ["N", "4a", 0.3692, 0.4123, 0.118], ["N", "4a", 0.3716, 0.245, 0.6281], ["N", "4a", 0.3837, 0.083, 0.1286]], "relaxed_in": "r²SCAN", "starting_structure": "a calculated one from the Alexandria database"}, "ground_state": {"method": "r²SCAN", "program": "our DFT code", "energy_above_hull_meV_per_atom": 18, "magnetic_order": "none"}, "notes_on_the_results": {"notes": ["In VASP's runs for the vibrations, its electrons didn't reach self-consistency within our tolerance and number of steps.", "The remaining notes are on the crystal's structure and ground state.", "Another structure of this formula, one from the Materials Project in space group Cm, lies 12 meV per atom below the crystal."]}, "run_times": {"this_calculation": ["Our DFT code, r²SCAN single point, 8 runs (12 atoms): from 7 s (80 k-points) to 21 s (288 k-points) on 4 vCPUs (AMD EPYC), summing to 2.5 min.", "Our DFT code, r²SCAN DFPT permittivity and Born charges with their ground state (12 atoms, 80 k-points, further k-points of its own for the field's response): 24 s on 16 vCPUs (Intel Xeon).", "The learned potential PET-OMAD, relaxation, and quasi-harmonic phonons in supercells (12-atom unit cell): 2.0 min on 4 vCPUs (AMD EPYC).", "Our DFT code, r²SCAN single point with band energies, 7 runs (12 atoms, 80 k-points, bands at 80 k-points): 13 to 16 s each on 4 vCPUs (AMD EPYC), summing to 1.8 min.", "The learned potential PET-MAD, relaxation, and quasi-harmonic phonons in supercells (12-atom unit cell): 2.8 min on 4 vCPUs (AMD EPYC)."]}}